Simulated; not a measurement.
{"material": "amorphous B₂Ti₂O₇ on 4H-SiC", "family": "amorphous insulators on GaN and silicon carbide", "design": {"channel": "4H-SiC", "host": "B", "guest": "Ti", "share": 0.5, "nitrogen": 0}, "what": "one cell of amorphous B₂Ti₂O₇", "formula": "Ti20B20O70", "method": "Quenched from the melt with the learned potential PET-MAD, which also gave the vibrations, and relaxed with its cell in r²SCAN (our DFT code). The gap with vibrations is from one snapshot, so its difference from the gap at rest is noisy. A gap is at Γ. It passes over one filled level for every 20 anions, and up to as many empty ones that are spread over fewer than ten atoms. The optical permittivity is from r²SCAN in VASP.", "check_against_measurements": {"summary": "Barriers for holes were compared with 18 photoemission values from three groups, mostly of simple oxides on GaN. A change of insulator within one group's values was 0.63 eV off, against 1.03 eV for predicting no change, but among the metal oxides alone it was hardly better than predicting no change. Barriers for electrons failed the same check (1.6 eV off, no better than no change), and oxynitrides, the interface's own dipole and the other properties are unchecked.", "properties": {"barrier for holes": {"bar": "missed, with an error in a change of 0.63 eV, where 0.5 was allowed and predicting no change gives 1.03", "least_change_taken_as_resolved": "0.65 eV"}}, "failed": {"barrier for electrons": "an error in a change of 1.63 eV, against a bar of 0.50 and 1.60 for predicting no change"}}, "known_limit": "Against 12 measured cases on GaN and SiC, ten of this method's conduction edges were within about 0.8 eV, as often high as low. MgO's was about 3 eV too low, and that of an oxide of Al and Ti 1.5 eV too high. So a change in the barrier for electrons between insulators was no better than predicting none.", "caveats": ["By our own rule, a cell is partly crystallised if its cations' strongest Bragg peak is over half a perfect crystal's. Glassy ones have 0.15 to 0.4 of it, and some lie between.", "The hybrid's gaps of these glasses can miss those of real films by about 2 eV either way. Silica's is 9.9 eV against a measured 8.9 (Afanas'ev and Stesmans, 2000), and MgO's barriers on GaN are 2.3 eV for holes and 0.1 for electrons, against a measured 1.2 and 2.8 (Supardan and colleagues, 2019)."], "quench_ps": 14.7, "partly_crystallised": false, "density_g_cm3": 2.637, "optical_permittivity_zz": 3.371, "gap_ev": {"r2scan": 3.475, "hse06": 4.725, "dielectric_dependent_pbe0": 5.968, "dielectric_dependent_pbe0_with_vibrations": 5.784}, "cations": {"B": {"anions_around": 3.1, "median_bond_angstrom": 1.375}, "Ti": {"anions_around": 5.45, "median_bond_angstrom": 1.919}}, "largest_force_left_ev_angstrom": 0.048, "structure_from_learned_potential": {"lattice_angstrom": [[11.333, 0.0, 0.0], [0.0, 11.333, 0.0], [0.0, 0.0, 11.333]], "sites_fractional": [["O", 0.3292, 0.7145, 0.4192], ["B", 0.2437, 0.9492, 0.1188], ["O", 0.5188, 0.4253, 0.6202], ["O", 0.6529, 0.7913, 0.7961], ["B", 0.8473, 0.7022, 0.4977], ["O", 0.3934, 0.4579, 0.4523], ["B", 0.6389, 0.7276, 0.8975], ["O", 0.1899, 0.3313, 0.3201], ["O", 0.4543, 0.9801, 0.2935], ["Ti", 0.0583, 0.9188, 0.243], ["O", 0.1586, 0.5354, 0.0751], ["Ti", 0.4694, 0.4469, 0.1358], ["O", 0.3682, 0.5485, 0.224], ["Ti", 0.6509, 0.2977, 0.6395], ["O", 0.0811, 0.2881, 0.0072], ["O", 0.2489, 0.1646, 0.4297], ["O", 0.0114, 0.8521, 0.7349], ["Ti", 0.3061, 0.554, 0.3646], ["B", 0.0638, 0.7586, 0.4591], ["O", 0.5849, 0.5482, 0.4583], ["O", 0.5821, 0.41, 0.0027], ["B", 0.3853, 0.1616, 0.0716], ["B", 0.1631, 0.2396, 0.3912], ["O", 0.1365, 0.0056, 0.0993], ["Ti", 0.9296, 0.3618, 0.1004], ["O", 0.3072, 0.908, 0.4691], ["O", 0.287, 0.5488, 0.9186], ["O", 0.977, 0.0486, 0.913], ["B", 0.1128, 0.4254, 0.2954], ["Ti", 0.0436, 0.6965, 0.6948], ["O", 0.1113, 0.5516, 0.6467], ["O", 0.1448, 0.5292, 0.346], ["Ti", 0.2038, 0.4006, 0.9876], ["O", 0.5557, 0.1621, 0.62], ["O", 0.2435, 0.3492, 0.8154], ["Ti", 0.3893, 0.7986, 0.0012], ["O", 0.7634, 0.6683, 0.1141], ["Ti", 0.2582, 0.0492, 0.5402], ["O", 0.0444, 0.0383, 0.3397], ["Ti", 0.5224, 0.8178, 0.6967], ["O", 0.3425, 0.7798, 0.6319], ["B", 0.7998, 0.9416, 0.153], ["Ti", 0.2157, 0.5135, 0.7602], ["O", 0.5076, 0.1675, 0.3424], ["O", 0.3375, 0.3752, 0.0672], ["O", 0.5067, 0.9758, 0.7069], ["O", 0.5712, 0.3354, 0.4482], ["Ti", 0.5956, 0.2615, 0.9408], ["Ti", 0.0246, 0.0146, 0.7531], ["O", 0.0566, 0.7941, 0.3485], ["O", 0.9072, 0.0949, 0.6825], ["O", 0.3898, 0.7799, 0.826], ["O", 0.9676, 0.7121, 0.5241], ["B", 0.4407, 0.0983, 0.2712], ["O", 0.907, 0.1988, 0.1178], ["O", 0.361, 0.5373, 0.6928], ["O", 0.2922, 0.1655, 0.9882], ["O", 0.5779, 0.5745, 0.1387], ["O", 0.1621, 0.0993, 0.8253], ["O", 0.7062, 0.8753, 0.1864], ["O", 0.9214, 0.6112, 0.7904], ["O", 0.6915, 0.6173, 0.8992], ["O", 0.5702, 0.7696, 0.9885], ["B", 0.9927, 0.1175, 0.4163], ["O", 0.7707, 0.0393, 0.091], ["O", 0.7866, 0.2334, 0.5786], ["B", 0.808, 0.1502, 0.0669], ["Ti", 0.0986, 0.1227, 0.9769], ["B", 0.8606, 0.1418, 0.5809], ["O", 0.7414, 0.217, 0.9941], ["O", 0.1261, 0.0261, 0.6094], ["O", 0.0185, 0.4083, 0.2239], ["O", 0.8941, 0.0881, 0.4751], ["O", 0.3538, 0.1108, 0.6656], ["O", 0.4406, 0.7808, 0.1556], ["B", 0.9609, 0.5246, 0.8743], ["Ti", 0.7327, 0.5979, 0.729], ["B", 0.2816, 0.7908, 0.5147], ["Ti", 0.7208, 0.5277, 0.0545], ["O", 0.5005, 0.1751, 0.0465], ["O", 0.3282, 0.9415, 0.0321], ["O", 0.0472, 0.2244, 0.4284], ["O", 0.1565, 0.7646, 0.5366], ["O", 0.6615, 0.2842, 0.7905], ["O", 0.5185, 0.3508, 0.2473], ["O", 0.2515, 0.7226, 0.0278], ["O", 0.2432, 0.8884, 0.2239], ["O", 0.7953, 0.709, 0.3924], ["B", 0.479, 0.5272, 0.6772], ["B", 0.4798, 0.0866, 0.6655], ["B", 0.3032, 0.7532, 0.7446], ["Ti", 0.6376, 0.6934, 0.4522], ["O", 0.0753, 0.4899, 0.8653], ["O", 0.774, 0.6866, 0.5922], ["O", 0.5554, 0.6162, 0.7027], ["O", 0.915, 0.9107, 0.1779], ["O", 0.5714, 0.8059, 0.5501], ["O", 0.1959, 0.7071, 0.7732], ["B", 0.532, 0.2849, 0.3463], ["B", 0.2292, 0.6064, 0.01], ["O", 0.8898, 0.48, 0.9629], ["O", 0.4584, 0.223, 0.8377], ["B", 0.5148, 0.444, 0.488], ["Ti", 0.4012, 0.8344, 0.305], ["Ti", 0.6236, 0.7411, 0.1605], ["Ti", 0.3111, 0.2004, 0.8196], ["O", 0.3576, 0.132, 0.188], ["O", 0.7411, 0.4606, 0.6772], ["O", 0.7897, 0.4168, 0.1491], ["O", 0.5579, 0.7537, 0.3237]]}, "structure_after_r2scan": {"lattice_angstrom": [[11.014, 0.119, -0.087], [0.119, 11.42, -0.147], [-0.087, -0.147, 11.485]], "sites_fractional": [["O", 0.3348, 0.7177, 0.4208], ["B", 0.2425, 0.9558, 0.1202], ["O", 0.5213, 0.4305, 0.615], ["O", 0.6573, 0.7934, 0.8006], ["B", 0.8479, 0.6971, 0.4969], ["O", 0.3886, 0.4569, 0.4491], ["B", 0.6413, 0.73, 0.8983], ["O", 0.1815, 0.3218, 0.3224], ["O", 0.4551, 0.9817, 0.3077], ["Ti", 0.0585, 0.9194, 0.2459], ["O", 0.1567, 0.5449, 0.0672], ["Ti", 0.4723, 0.4475, 0.1369], ["O", 0.3716, 0.5533, 0.227], ["Ti", 0.6448, 0.2981, 0.6426], ["O", 0.0769, 0.2945, 0.9897], ["O", 0.244, 0.1627, 0.4365], ["O", 0.0078, 0.8509, 0.7355], ["Ti", 0.305, 0.5582, 0.3634], ["B", 0.0656, 0.7625, 0.4613], ["O", 0.581, 0.5473, 0.4541], ["O", 0.5791, 0.4063, 0.0012], ["B", 0.3852, 0.1637, 0.0787], ["B", 0.1546, 0.2364, 0.3959], ["O", 0.132, 0.0128, 0.1043], ["Ti", 0.9288, 0.3555, 0.0851], ["O", 0.3059, 0.909, 0.4762], ["O", 0.2906, 0.5482, 0.9166], ["O", 0.9685, 0.0428, 0.913], ["B", 0.1117, 0.4183, 0.2883], ["Ti", 0.0434, 0.6962, 0.6927], ["O", 0.1096, 0.5489, 0.6485], ["O", 0.143, 0.5234, 0.3368], ["Ti", 0.2021, 0.4055, 0.9842], ["O", 0.5487, 0.1661, 0.6249], ["O", 0.2541, 0.3468, 0.8179], ["Ti", 0.3933, 0.804, 0.0011], ["O", 0.7685, 0.6646, 0.115], ["Ti", 0.2526, 0.0498, 0.5455], ["O", 0.0349, 0.0406, 0.3393], ["Ti", 0.5263, 0.8235, 0.6976], ["O", 0.3484, 0.7802, 0.6344], ["B", 0.7994, 0.941, 0.1486], ["Ti", 0.2192, 0.5094, 0.7603], ["O", 0.5218, 0.1692, 0.3325], ["O", 0.3349, 0.3795, 0.0722], ["O", 0.5102, 0.9798, 0.7105], ["O", 0.5732, 0.3345, 0.4474], ["Ti", 0.5955, 0.2569, 0.9416], ["Ti", 0.0179, 0.0109, 0.7557], ["O", 0.0596, 0.8002, 0.3537], ["O", 0.8914, 0.0853, 0.6872], ["O", 0.3946, 0.7831, 0.8266], ["O", 0.9698, 0.7137, 0.523], ["B", 0.4464, 0.0963, 0.2739], ["O", 0.9282, 0.1854, 0.1003], ["O", 0.3619, 0.5406, 0.6917], ["O", 0.2885, 0.1699, 0.997], ["O", 0.5741, 0.5796, 0.1268], ["O", 0.1557, 0.0988, 0.8329], ["O", 0.7048, 0.8782, 0.1845], ["O", 0.9206, 0.6144, 0.7931], ["O", 0.6893, 0.6174, 0.8969], ["O", 0.5752, 0.7744, 0.9905], ["B", 0.9835, 0.1175, 0.4204], ["O", 0.7705, 0.0398, 0.0897], ["O", 0.786, 0.2357, 0.5849], ["B", 0.8178, 0.1425, 0.0585], ["Ti", 0.0848, 0.1244, 0.984], ["B", 0.8535, 0.1371, 0.5862], ["O", 0.7522, 0.2154, 0.9895], ["O", 0.118, 0.0266, 0.614], ["O", 0.0234, 0.4027, 0.2053], ["O", 0.8887, 0.0833, 0.4816], ["O", 0.3463, 0.1098, 0.6722], ["O", 0.4432, 0.7906, 0.156], ["B", 0.9602, 0.5264, 0.8718], ["Ti", 0.7381, 0.5965, 0.729], ["B", 0.2862, 0.7922, 0.5176], ["Ti", 0.7212, 0.5295, 0.0473], ["O", 0.5015, 0.1852, 0.0554], ["O", 0.3254, 0.9451, 0.0322], ["O", 0.0363, 0.2242, 0.4333], ["O", 0.1603, 0.7639, 0.5396], ["O", 0.6494, 0.2933, 0.7938], ["O", 0.53, 0.3556, 0.2475], ["O", 0.2553, 0.7258, 0.0223], ["O", 0.2436, 0.893, 0.2222], ["O", 0.7931, 0.7048, 0.3931], ["B", 0.4821, 0.533, 0.6724], ["B", 0.477, 0.0914, 0.6771], ["B", 0.3075, 0.7528, 0.7446], ["Ti", 0.6341, 0.6912, 0.4547], ["O", 0.0774, 0.4895, 0.8617], ["O", 0.7772, 0.6762, 0.5901], ["O", 0.5587, 0.6218, 0.6962], ["O", 0.9176, 0.9044, 0.169], ["O", 0.5738, 0.8086, 0.551], ["O", 0.198, 0.7073, 0.7705], ["B", 0.5414, 0.2864, 0.3415], ["B", 0.2311, 0.6108, 0.005], ["O", 0.8886, 0.4799, 0.9565], ["O", 0.4631, 0.1865, 0.8437], ["B", 0.5143, 0.4439, 0.484], ["Ti", 0.4023, 0.8368, 0.3078], ["Ti", 0.6254, 0.7417, 0.1622], ["Ti", 0.306, 0.1919, 0.8304], ["O", 0.3597, 0.1245, 0.1897], ["O", 0.747, 0.4578, 0.6848], ["O", 0.7881, 0.4131, 0.1379], ["O", 0.5598, 0.7517, 0.3218]]}, "run_times": ["r²SCAN and HSE06 on the channel's crystal in our DFT code (8 atoms): 8 s on 16 vCPUs (Intel Xeon).", "melt, quench and vibrations of the glass with PET-MAD, 6 runs (110 atoms): 1,914 to 2,860 s each on 4 vCPUs (AMD EPYC).", "r²SCAN relaxation of the glass in our DFT code, 6 runs (110 atoms): 242 to 987 s each on 16 vCPUs (AMD EPYC, Intel Xeon).", "levels of the glass in our DFT code, once with HSE06 and twice with dielectric-dependent PBE0, 6 runs (110 atoms): 272 to 730 s each on 16 vCPUs (AMD EPYC, Intel Xeon).", "melt and quench of the insulator on the channel with PET-MAD, 10 runs (290 atoms): 755 to 3,116 s each on 16 vCPUs (AMD EPYC, Intel Xeon).", "r²SCAN relaxation of the stack in our DFT code, 10 runs (386 atoms): 198 to 792 s each on 16 vCPUs (Intel Xeon)."]}